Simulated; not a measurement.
{"formula": "SrMoO4", "space_group": "I4_1/a", "property": "sound speeds, the Debye temperature, and rough estimates of the thermal conductivity", "method": {"name": "Christoffel's equation for sound, starting from the crystal as relaxed in BLYP", "program": "dft", "run_in": "BLYP", "by_quantity": ["Debye temperature, longitudinal speed of sound, transverse speed of sound: BLYP, from the elastic constants"], "in_general": "The elastic constants, from strained cells in the ground state's own method, give the speeds and the Debye temperature. Cahill's model gives the conductivity of a glass, and Slack's formula a rough one for the crystal, with no scattering calculated and the anharmonicity guessed from Poisson's ratio. In our test on 51 measured crystals, with r²SCAN's elastic constants, Slack's was typically off by a factor of 2.6, either way. The ground state's own program gives the stresses. Our own scripts fit the elastic constants to them, and apply the published formulas."}, "structure": {"origin_choice": 2, "cell": {"a": 5.524, "c": 12.354}, "sites": [["Sr", "4a", 0, 0.25, 0.125], ["Mo", "4b", 0, 0.25, 0.625], ["O", "16f", 0.1313, 0.0121, 0.7048]], "relaxed_in": "BLYP", "starting_structure": "a measured one from the Crystallography Open Database"}, "values": {"longitudinal_sound_speed_of_a_polycrystal_in_km/s": 4.76, "shear_sound_speed_of_a_polycrystal_in_km/s": 2.59, "Debye_mean_of_the_sound_speeds_in_km/s": 2.88, "highest_sound_speed_in_any_direction_in_km/s": 5.09, "lowest_sound_speed_in_any_direction_in_km/s": 2.3, "acoustic_impedance_of_a_polycrystal_in_MRayl": 20.8, "Debye_temperature_from_the_elastic_constants_in_K": 342, "least_lattice_thermal_conductivity_at_300_K_by_Cahill's_model_in_W/(m_K)": 0.81, "lattice_thermal_conductivity_at_300_K_by_Slack's_formula_in_W/(m_K)": 2.8}, "notes_on_the_results": {"notes": ["Sound, from the elastic constants by the DFT code's BLYP: in a polycrystal 4.76 km/s lengthwise and 2.59 in shear, from a bulk modulus of 59.9 GPa, a shear modulus of 29.2 GPa and a density of 4.36 g/cm³. Its acoustic impedance is 20.8 MRayl.", "The three waves' speeds in km/s are 4.86, 2.74 and 2.58 along a; 4.51, 2.58 and 2.58 along c. Over all directions they range from 2.30 to 5.09.", "Debye temperature: 342 K, from a mean speed of 2.88 km/s, which is over the single crystal's directions and weights the slowest waves most.", "Cahill's model gives 0.81 W/(m K) at 300 K for the conductivity that its lattice would have as a glass, which is roughly the least that it could have.", "Slack's formula gives 2.8 W/(m K) at 300 K, for 12 atoms in the primitive cell and a Grüneisen parameter of 1.71, which is only guessed from Poisson's ratio, 0.29. No scattering of phonons was calculated."]}, "run_times": {"this_calculation": ["BLYP relaxation in a fixed cell for the elastic constants, 4 runs (12 atoms, 128 k-points, 6 steps): 7 to 15 s each on 16 vCPUs, summing to 44 s.", "BLYP relaxation in a fixed cell for the elastic constants (12 atoms, 128 k-points, 1 step): 4 s on 4 vCPUs (Intel Xeon).", "Together these used 12 vCPU-minutes."]}}